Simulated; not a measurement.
{"formula": "Y4Ni3Zn", "space_group": "Pmm2", "property": "orbital make-up of the electronic states", "method": {"name": "r²SCAN, with Löwdin's projections of the states", "program": "our DFT code", "known_error": "In our tests on 61 crystals, our DFT code and VASP agreed within 0.05 eV on a centre and 1 point on a share nine times in ten, but another choice of orbitals often changes a share by 10 to 60% of itself, and typically moves a centre by 0.1 eV, or by 0.3 for an early metal's d and 0.7 for a metal's p."}, "notes": ["Our DFT code projects the states on free atoms' orbitals, made orthogonal by Löwdin's method, and our own script averages over energy, so counts and shares are approximate.", "A shell's centre is the mean energy of the middle 80% of its filled states, over all its element's atoms, and its marks are the means around their 10% and 90% points. Its count includes its share of the bonds, so a formally empty shell has one too.", "In our tests against measurement (in arXiv:1505.05245 and arXiv:2007.11150), r²SCAN put the d states of Zn and Cd 1.6 to 3.2 eV too high.", "Energies are from the Fermi level, and states are counted down to −12 eV, or −17 for Y 4d and Zn 3d. A shell may have gaps between its marks, so its centre is a mean and needn't be a level. Weight in a distant band can pull a mark far out, and the centre too.", "Densities of states are of both spins, and are converged to about 5%, except beside narrow peaks and in dips. Those at the Fermi level are averaged over about 0.1 eV, so beside a steep edge they take in its tail.", "The rest of the states lies in shells that aren't named, such as most elements' outer s, or in no orbital, as between the atoms. Most metals' empty p shells aren't projected on, so their neighbours' counts and shares take in part of that weight.", "The d shell of Y is wide enough to take in part of the neighbours' states, so its weight in the filled states and at the Fermi level can be too high."], "structure": {"cell": {"a": 3.762, "b": 4.32, "c": 10.242}, "sites": [["Y", "1a", 0, 0, 0], ["Y", "1b", 0, 0.5, 0.2935], ["Y", "1c", 0.5, 0, 0.5059], ["Y", "1d", 0.5, 0.5, 0.7726], ["Ni", "1a", 0, 0, 0.7091], ["Ni", "1b", 0, 0.5, 0.5716], ["Ni", "1c", 0.5, 0, 0.2108], ["Zn", "1d", 0.5, 0.5, 0.0751]], "relaxed_in": "r²SCAN", "starting_structure": "a calculated one from the Alexandria database"}, "values": {"filled_shells": {"Y 4d": {"electrons_per_atom": 2.2, "centre_eV": -1.83, "lower_mark_eV": -3.8, "upper_mark_eV": -0.3}, "Ni 3d": {"electrons_per_atom": 8.9, "centre_eV": -1.8, "lower_mark_eV": -2.5, "upper_mark_eV": -1.1}, "Zn 3d": {"electrons_per_atom": 9.9, "centre_eV": -7.43, "lower_mark_eV": -7.5, "upper_mark_eV": -7.4}}, "states_at_the_fermi_level_per_eV_per_atom": 0.68, "mean_states_per_eV_per_atom_in_ranges_from_the_fermi_level": {"−1.5 to 0 eV": 1.15, "−0.3 to 0 eV": 0.74, "0 to 0.3 eV": 0.69, "0 to 1.5 eV": 0.9}, "shares_at_the_fermi_level_percent": {"Y 4d": 61, "Ni 3d": 16, "the rest": 23}, "states_at_the_fermi_level_per_eV_per_atom_of_its_element": {"Y 4d": 0.82, "Ni 3d": 0.29, "Zn 3d": 0.012}}, "ground_state": {"method": "r²SCAN", "program": "our DFT code", "energy_above_hull_meV_per_atom": 16, "magnetic_order": "none"}, "notes_on_the_results": {"notes": ["Within 1.5 eV of the Fermi level the density of states, per eV and atom and averaged over about 0.1 eV, is highest (2.34) at −1.25 eV. It stays above half of that from −2.63 to −1.07 eV, which reaches beyond those 1.5 eV. Within 1.5 eV of the Fermi level it is lowest (0.66) at −0.95 eV."]}, "run_times": {"this_property": ["Our DFT code, r²SCAN single point with density of states (8 atoms, 320 k-points, 1,890-point k-mesh for the density of states): 50 s on 16 vCPUs (AMD EPYC)."]}}